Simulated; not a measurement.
{"formula": "CuIn4SbS8", "space_group": "R3m", "property": "Mössbauer parameters", "of": {"nucleus": "121Sb"}, "method": {"name": "r²SCAN", "program": "dft", "known_error": "In our tests its isomer shifts missed 16 measured ones by 0.5 mm/s on average, and its quadrupole couplings missed 83 measured ones of various elements, three of them Sb's, by 10% in the median."}, "notes": ["The parameters are for atoms at rest. Velocities are for the γ ray of 37.13 keV. The coupling is eQVzz, for the ground level's tabulated quadrupole moment Q of −543 mb (Stone, IAEA, INDC(NDS)-0833, 2021).", "The isomer shift is against InSb, from the density at the nucleus by a straight line that is fitted to the measured shifts of 16 sites. In our tests that line put InSb itself at +0.47 mm/s, and not at zero. How well it ranks similar crystals hasn't been tested.", "Spin–orbit coupling is left out, which can move the gradients at and beside In and Sb. In our tests it moved some heavy elements' by next to nothing, and Bi's in Bi₂Se₃ by over half.", "The remaining notes are on the crystal's structure and ground state.", "r²SCAN puts Cu's and Ag's filled d levels too high, so such a compound's gap is typically 0.6 to 1.1 eV too narrow, and can close."], "values": {"sites": {"Sb": {"isomer_shift_mm_per_s": -9.14, "quadrupole_coupling_mm_per_s": 1.38, "Vzz_1e21_V_per_m2": -3.15, "asymmetry": 0, "Vzz_axis": "along c"}}}, "structure": {"cell": {"a": 7.677, "c": 18.635}, "sites": [["Cu", "3a", 0, 0, 0], ["In", "3a", 0, 0, 0.2478], ["In", "9b", 0.1744, 0.8256, 0.4564], ["Sb", "3a", 0, 0, 0.6308], ["S", "3a", 0, 0, 0.3829], ["S", "3a", 0, 0, 0.8722], ["S", "9b", 0.1666, 0.8334, 0.7108], ["S", "9b", 0.1738, 0.8262, 0.201]], "relaxed_in": "r²SCAN", "starting_structure": "a calculated one from the Alexandria database"}, "ground_state": {"method": "r²SCAN", "program": "dft", "energy_above_hull_meV_per_atom": 39, "magnetic_order": "none"}, "notes_on_the_results": {"notes": ["By Löwdin's projections, Sb's valence shell holds 1.93 s and 2.24 p electrons, of which the p orbital along the axis of Vzz holds 0.76 electrons, and the two across it 0.74 each on average. These counts move charge from anions to cations, so they compare only between sites with like neighbours, and to about 0.03 electron. In our tests an imbalance of under 0.2 electron followed the gradient poorly. In a few test crystals an s electron was worth about −19 mm/s of shift, and a p electron +1."]}, "run_times": {"this_property": ["r²SCAN single point with electric field gradients, 2 runs (14 atoms): 11 s (7×7×7 k-mesh) and 19 s (676 k-points) on 16 vCPUs (AMD EPYC).", "r²SCAN single point (14 atoms, 7×7×7 k-mesh): 14 s on 16 vCPUs (AMD EPYC).", "Together these used 12 vCPU-minutes."]}}